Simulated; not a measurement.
{"formula": "PrRuGe", "space_group": "P4/nmm", "property": "electron–phonon coupling and superconductivity", "method": {"name": "Harmonic phonons and their coupling to the electrons by linear response in r²SCAN, without spin–orbit coupling, and then the isotropic Eliashberg equations, with an assumed μ* of 0.13, the conventional value (arXiv:cond-mat/9604124), which we take at the phonons' root mean square energy", "program": "our DFT code", "known_error": "In our tests on 39 superconductors it gave 0.3 to 5.5 times the measured transition temperature, and typically 1.3 times, on 20 its λ was typically 1.5 times the value inferred from experiment, and a few metals that hardly superconduct, or don't, got transitions of up to 12 K, but no crystal in those tests has 4f moments."}, "notes": ["The mesh of phonons stands for a supercell 11 Å wide. The electrons' smearing of 0.4 eV, with which the phonons were calculated, can hide a weak charge-density wave. For the sums over the Fermi surface, the phonons and their coupling were interpolated onto a much denser mesh.", "The 4f moments of Pr, which would break the pairs and could remove any transition, are left out.", "Our own script gets the gap at 0 K, which is Δ and not 2Δ, from the isotropic transition by Mitrović's fit, the coherence length from that gap, and the penetration depth from λ and the plasma energy, as means over directions for a crystal without defects.", "The remaining notes are on the crystal's structure and ground state.", "Pr is calculated as trivalent, with its 4f electrons held in the core, so their moment and levels are left out. Its PAW file is pslibrary's, regenerated with an added f projector that was set by agreement with VASP."], "caution": "The crystal's structure or ground state is in some doubt; see the notes after the results.", "values": {"electron_phonon_coupling_lambda": 0.5, "lambda_by_the_element_that_moves": {"Pr": 0.23, "Ru": 0.14, "Ge": 0.13}, "three_lowest_branches_share_of_lambda_percent": 37, "most_strongly_coupled_share_of_the_zone_that_gives_half_of_lambda_percent": 45, "superconducting_temperature_without_4f_moments_K": 0.97, "superconducting_temperature_at_other_mu_star_without_4f_moments_K": {"0.10": 1.7, "0.16": 0.5}, "superconducting_temperature_anisotropic_without_4f_moments_K": 1.0, "superconducting_temperature_by_mcmillans_formula_without_4f_moments_K": 1.1, "superconducting_temperature_by_allen_and_dynes_formula_without_4f_moments_K": 1.1, "superconducting_gap_without_4f_moments_meV": 0.15, "gap_spread_without_4f_moments_percent": 41, "london_penetration_depth_without_4f_moments_nm": 74, "coherence_length_without_4f_moments_nm": 330, "sommerfeld_coefficient_with_phonon_enhancement_mJ_per_K2_per_mol_of_formula_units": 7.8, "states_of_both_spins_at_fermi_level_per_eV_per_atom": 0.73, "plasma_energy_eV": 3.3, "root_mean_square_fermi_speed_1e6_m_per_s": 0.35, "coupling_weighted_logarithmic_mean_phonon_energy_meV": 12, "coupling_weighted_root_mean_square_phonon_energy_meV": 15, "lambda_times_mean_square_phonon_energy_meV2": 120, "phonon_energy_below_which_half_of_lambda_lies_meV": 12, "highest_phonon_energy_meV": 31}, "structure": {"origin_choice": 2, "cell": {"a": 4.312, "c": 6.959}, "sites": [["Pr", "2c", 0.25, 0.25, 0.3123], ["Ru", "2a", 0.75, 0.25, 0], ["Ge", "2c", 0.25, 0.25, 0.8144]], "relaxed_in": "r²SCAN", "starting_structure": "a calculated one from the Materials Project"}, "ground_state": {"method": "r²SCAN", "program": "our DFT code", "energy_above_hull_meV_per_atom": 0, "magnetic_order_without_4f_moments": "none"}, "notes_on_the_results": {"notes": ["The anisotropic transition temperature is from equations that let the gap vary over the Fermi surface, and follow the density of states away from the Fermi level. At a quarter of that temperature, the middle 90% of the states at the Fermi level have gaps of 0.12 to 0.18 meV, a spread of 41% of their mean.", "With an eighth of the points on the mesh for the Fermi surface, λ comes out 5% lower, and the transition 0.2 K lower. That is usually mostly the coarser mesh's own error, and no error bar. The full mesh's density of states is within 3% of the converged one. The phonons' own mesh wasn't refined. At q = (0, 0, 0.5), q = (0.5, 0, 0.5) and q = (0.5, 0.5, 0.5) in the reciprocal axes of the cell that is given, where a distortion would double the primitive cell, the phonons are merely interpolated, so an instability there could be missed.", "The remaining notes are on the crystal's structure and ground state.", "Learned potentials relaxed some other structures of this formula and put them higher, and DFT didn't calculate them, so one may still be lower."]}, "run_times": {"this_property": ["Our DFT code, r²SCAN single point, 2 runs (6 atoms): 5 s (64 k-points) and 10 s (640 k-points) on 4 vCPUs (AMD EPYC).", "Our DFT code, r²SCAN relaxation (6 atoms, 294 k-points, 2 steps): 9 s on 4 vCPUs (AMD EPYC).", "Our DFT code, r²SCAN DFPT electron–phonon coupling with its ground state, Boltzmann resistivity and Eliashberg equations (6 atoms, 216 k-points, 8-point q-mesh, 4,096-point fine k- and q-mesh): 8.8 min on 16 vCPUs (AMD EPYC).", "Together these used 2.4 vCPU-hours."]}}